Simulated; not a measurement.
{"formula": "BaSm2CuO5", "space_group": "Pnma", "property": "relaxed structure and ground state", "method": {"name": "PBE0", "program": "our DFT code", "in_general": "The crystal is relaxed with density functional theory in our DFT code, a plane-wave PAW code, using PBE0, a hybrid functional with a quarter of exact exchange, with spin. DFT starts from a learned potential's guess (PET-MAD or PET-OMat) where that lies near the starting structure, and from the starting structure too where the guess goes far. A few collinear magnetic orders are tried wherever a moment survives, and the relaxation keeps the starting symmetry unless such an order lowers it. All this is at 0 K, for perfectly ordered crystals, without zero-point energy, spin–orbit coupling, a Hubbard U or long-range dispersion forces. Here r²SCAN relaxes each crystal first and searches its magnetic orders. PBE0 then relaxes it again on a coarser k-mesh, and its energy is corrected to the usual mesh by the change that r²SCAN shows between the two. In HSE06, where we tested it, that leaves an error of about 2 meV per atom in an insulator, and up to 20 in a metal. Where both functionals give a crystal no moments and a gap of over 0.15 eV, and r²SCAN shows that the coarser mesh displaces its structure, that is corrected in the same way.", "caveats": ["Holding 4f in the core can leave false steps in formation energy against La and Lu, which keep it in the valence. We haven't measured them in PBE0. A frozen 4f shell overstates the lanthanides' contraction. In our r²SCAN tests against measured cells, insulators' volumes were typically 2% too large with Pr or Nd and 1 to 2% too small with Dy to Tm, against 0.5% too large with Y, La or Lu.", "Our PAW files hold the 4f electrons of Sm in the core, as those of a trivalent ion, so its 4f moments and levels are left out unless a method treats that shell by name."]}, "notes": ["Sm is calculated as trivalent, with its 4f electrons held in the core, so their moment and levels are left out. Its PAW file is pslibrary's, regenerated by Quantum ESPRESSO 7.5's atomic code with an added f projector that was set by agreement with VASP.", "Holding 4f in the core can leave false steps in formation energy against La and Lu, which keep it in the valence. We haven't measured them in PBE0. A frozen 4f shell overstates the lanthanides' contraction. In our r²SCAN tests against measured cells, insulators' volumes were typically 2% too large with Pr or Nd and 1 to 2% too small with Dy to Tm, against 0.5% too large with Y, La or Lu."], "structure": {"cell": {"a": 12.362, "b": 5.747, "c": 7.305}, "sites": [["Ba", "4c", 0.0934, 0.25, 0.0679], ["Sm", "4c", 0.2121, 0.25, 0.6123], ["Sm", "4c", 0.4261, 0.25, 0.8943], ["Cu", "4c", 0.3396, 0.25, 0.2832], ["O", "4c", 0.4026, 0.25, 0.575], ["O", "8d", 0.0683, 0.5109, 0.6661], ["O", "8d", 0.2279, 0.0079, 0.3491]], "relaxed_in": "PBE0", "starting_structure": "a measured one from the Crystallography Open Database", "before_relaxation": {"space_group": "Pnma", "cell": {"a": 12.405, "b": 5.744, "c": 7.283}, "sites": [["Ba", "4c", 0.0942, 0.25, 0.0679], ["Sm", "4c", 0.211, 0.25, 0.6146], ["Sm", "4c", 0.4261, 0.25, 0.8946], ["Cu", "4c", 0.3408, 0.25, 0.2868], ["O", "4c", 0.405, 0.25, 0.576], ["O", "8d", 0.063, 0.511, 0.668], ["O", "8d", 0.226, 0.006, 0.351]]}}, "values": {"volume_Å3_per_atom": 14.42, "density_g_per_cm3": 7.44, "band_gap_eV": 4.42, "least_direct_gap_eV": 4.53, "magnetic_order_without_4f_moments": "antiferromagnetic", "net_spin_moment_without_4f_moments_μB_per_formula_unit": 0.0, "largest_atomic_spin_moment_without_4f_moments_μB": 0.71}, "measured": ["Measured at an unlisted temperature: a = 12.405 Å, b = 5.744 Å and c = 7.283 Å (Schiffler and Müller-Buschbaum, Zeitschrift für anorganische und allgemeine Chemie, 1986; COD 2002374). The relaxed volume is the same. In the measured cell, the relaxed fractional coordinates put every atom within 0.07 Å of its measured place."], "notes_on_the_results": {"notes": ["Relaxed BaSm₂CuO₅: space group Pnma, 36 atoms in the primitive cell, 14.42 Å³ per atom, 7.44 g/cm³", "Neighbours: Ba has 11 O at 2.58 to 3.31 Å and 1 Cu at 3.32 Å. Sm1 has 7 O at 2.36 to 2.40 Å. Sm2 has 7 O (3 at 2.35, 2 at 2.42 and 2 at 2.43 Å) and 1 Cu at 3.04 Å. Cu has 5 O (2 at 1.98, 2 at 2.02 and 1 at 2.27 Å) and 2 Sm at 2.87 and 3.04 Å [CuO₅ square pyramid]. O1 has 1 Cu at 2.27 Å, 2 Sm at 2.35 and 2.37 Å and 3 Ba (1 at 2.58 and 2 at 2.87 Å). O2 and O3 have 1 Cu at 1.98 to 2.02 Å, 3 Sm at 2.35 to 2.43 Å and 2 Ba at 2.99 to 3.31 Å. The shortest Sm–Sm distance is 3.35 Å, Ba–Sm 3.64 Å and Ba–Ba 3.82 Å.", "Formation energy: −2.782 eV per atom, from bcc Ba (space group Im-3m), rhombohedral Sm (space group R-3m), fcc Cu (space group Fm-3m) and O₂ molecules.", "Magnetism: antiferromagnetic, with no net moment. Spins are parallel out to 5.75 Å, and opposed in all of the Cu–Cu pairs at 5.83 Å and in all at 6.20 Å. The spins form (100) layers 2.2 to 4.0 Å apart, two up and two down. The moments within atomic spheres, whose radii are about 0.4 of each atom's shortest bond and so grow with it, are Cu ±0.71, O2 ±0.07, O3 ±0.07 μB. Sm's 4f moment is left out, since its 4f electrons are held in the core. r²SCAN searched the magnetic orders from 14 collinear starts, and its best with opposed spins was then relaxed in PBE0, as were parallel spins. In PBE0 it lies 3.3 meV per Cu below them. In r²SCAN itself, the best order with opposed spins lies 9.4 meV per Cu below parallel spins.", "r²SCAN had relaxed the crystal to 14.43 Å³ per atom.", "Band gap (PBE0): 4.42 eV, indirect, from the zone-boundary point k = (0.5, 0, 0) to a point near k = (0.5, 0.39, 0.08). The least direct gap is 4.53 eV, at a point near k = (0.44, 0.41, 0.02). On this structure r²SCAN's gap is 1.55 eV, and its least direct gap is 1.66 eV. Here k is in the reciprocal axes of the conventional cell."]}, "run_times": {"this_calculation": ["The learned potential PET-OMat, first guess at the structure, which DFT may not use (36 atoms): 9 s on 4 vCPUs (Intel Xeon).", "Our DFT code, r²SCAN single point, 12 runs (36 atoms): from 16 s (12 k-points, light settings) to 98 s (16 k-points, spin-polarised) on 4 vCPUs, summing to 7.8 min.", "Our DFT code, r²SCAN single point, 13 runs (spin-polarised): from 12 s (36 atoms, 24 k-points, light settings) to 1.8 min (72 atoms, 8 k-points, light settings) on 16 vCPUs, summing to 8.3 min.", "Our DFT code, r²SCAN relaxation (36 atoms, 40 k-points, spin-polarised, 5 steps): 72 s on 16 vCPUs (Intel Xeon).", "Our DFT code, PBE0 single point, 4 runs (36 atoms, 18 k-points, spin-polarised): 5.7 to 9.5 min each on 32 vCPUs (AMD EPYC), summing to 30 min.", "Our DFT code, PBEsol+U single point, 4 runs (36 atoms, 6 k-points, spin-polarised): 20 to 33 s each on 4 vCPUs (AMD EPYC), summing to 1.8 min.", "Our DFT code, PBEsol+U search for the lowest filling of the orbitals, 2 runs (36 atoms, 6 k-points, spin-polarised, light settings): 23 s each on 4 vCPUs (AMD EPYC).", "Our DFT code, PBE0 relaxation, 2 runs (36 atoms, 18 k-points, spin-polarised, 6 steps): 23 to 29 min each on 32 vCPUs.", "Our DFT code, r²SCAN single point with band energies, 3 runs (36 atoms, 105 k-points, spin-polarised): from 61 s (bands at 26 k-points) to 2.0 min (bands at 60 k-points) on 16 vCPUs (AMD EPYC), summing to 4.8 min.", "Our DFT code, PBE0 single point with band energies (36 atoms, 18 k-points, bands at 7 k-points, spin-polarised): 9.3 min on 32 vCPUs (AMD EPYC).", "Together these used 53 vCPU-hours."]}}